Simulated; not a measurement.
{"formula": "Zn2Sn3O8", "space_group": "P6_3mc", "property": "refractive index and optical absorption", "method": {"name": "r²SCAN by independent particles, moved to HSE06's gap, without excitons, local fields, phonons or spin–orbit coupling", "program": "dft", "known_error": "In our tests on 54 crystals with direct gaps over 1.2 eV, it missed the refractive index measured below the gap by 3% on average, while Abbe numbers were about a quarter too high, and absorption near the edge was often only half the measured."}, "notes": ["The onsets share the error of HSE06's gap. In our tests on 31 oxides and halides of Zn, Cd, Ga, In, Ge, Sn or Sb, HSE06's gap was nearly always narrower than the measured one, by 0.55 eV on average.", "The remaining notes are on the crystal's structure and ground state.", "The gap of an oxide of Zn, Cd, In or tetravalent Sn in r²SCAN is often half the real one."], "caution": "The crystal's structure or ground state is in some doubt; see the notes after the results.", "values": {"refractive_index_at_long_wavelengths": 1.92, "electronic_permittivity": 3.7, "refractive_index_at_589_nm": 1.96, "refractive_index_at_589_nm_by_polarisation": {"across c": 1.99, "along c": 1.91}, "birefringence_at_long_wavelengths": 0.076, "birefringence_at_589_nm": 0.075, "abbe_number": 31, "onset_of_direct_absorption_at_1_per_μm_eV": 3.58, "onset_above_band_gap_eV": 0.34, "onset_of_direct_absorption_at_10_per_μm_eV": 4.68, "direct_absorption_at_589_nm_per_μm": 0, "efficiency_of_an_ideal_solar_cell_0.5_μm_thick_by_direct_absorption_percent": 1.0}, "structure": {"cell": {"a": 6.249, "c": 9.31}, "sites": [["Zn", "2b", "1/3", "2/3", 0], ["Zn", "2b", "1/3", "2/3", 0.3648], ["Sn", "6c", 0.1641, 0.8359, 0.6609], ["O", "2a", 0, 0, 0.0473], ["O", "2b", "1/3", "2/3", 0.7789], ["O", "6c", 0.1661, 0.8339, 0.267], ["O", "6c", 0.484, 0.516, 0.5357]], "relaxed_in": "r²SCAN", "starting_structure": "a calculated one from the Materials Project"}, "ground_state": {"method": "r²SCAN", "program": "dft", "energy_above_hull_meV_per_atom": 84, "magnetic_order": "none"}, "notes_on_the_results": {"notes": ["Every transition is moved up by 1.19 eV, which makes the least direct gap 3.31 eV, as in HSE06. The band gap in HSE06 is 3.24 eV, and without phonons nothing is absorbed between the two.", "The transition across r²SCAN's least direct gap, at Γ, is weak: its Kane energy 2|p|²/m is 0.13 eV, as a mean over polarisations (0.20 across c and 0.00 along c). That is summed over the 2 transitions within about 0.03 eV of the lowest. The first transition at that point whose mean Kane energy is 1 eV or more lies 0.22 eV higher.", "Some polarisation reaches 1 per μm at 3.52 eV, and at 4.00 eV all of them do, a spread of 0.48 eV. By axis, it is first reached at 4.00 eV across c and 3.52 eV along c.", "The remaining notes are on the crystal's structure and ground state.", "Learned potentials relaxed some other structures of this formula and put them higher, and DFT didn't calculate them, so one may still be lower."]}, "run_times": {"this_property": ["HSE06 single point with band energies (26 atoms, 48 k-points, bands at 5 k-points): 89 s on 16 vCPUs (AMD EPYC).", "r²SCAN single point with independent-particle optics, 2 runs (26 atoms, 75 k-points): 31 s (1 k-point for the optics, 36 empty bands) and 8.2 min (71 empty bands) on 4 vCPUs (AMD EPYC).", "Together these used 59 vCPU-minutes."]}}